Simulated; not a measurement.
{"formula": "La6N5", "space_group": "C2/m", "property": "electric field gradients and quadrupole couplings", "method": {"name": "r²SCAN", "program": "dft", "known_error": "In our tests on 74 crystals, none a known magnet or with a U, 83 quadrupole couplings lay typically 10% from the measured ones, but small ones can be far off, and in four salts with nearly degenerate d orbitals Fe's Mössbauer splittings were mostly 1.6 to 3 times too large."}, "notes": ["The gradients are for atoms at rest. Vzz is the tensor's principal value of largest size. A coupling is the size of eQVzz/h, for the isotope's tabulated quadrupole moment Q (Stone, IAEA, INDC(NDS)-0833, 2021). A site's number counts its element's sites in the structure's order.", "The gradients are those of the magnetic state, whose order, uneven filling of the orbitals or slight distortion can give a site a gradient or an asymmetry that the structure's symmetry forbids. Where it makes a site's atoms differ, the largest is given. An NQR line leaves out the hyperfine field of that order, which would split it.", "The remaining notes are on the crystal's structure and ground state.", "r²SCAN can give a metal moments that are too large, or that the real one lacks, and can choose the wrong order."], "caution": "Some of these results are doubtful; see the notes after them.", "structure": {"cell": {"a": 6.51, "b": 11.267, "c": 6.49, "beta": 109.92}, "sites": [["La", "4i", 0.2329, 0, 0.7638], ["La", "8j", 0.2407, 0.1757, 0.2462], ["N", "2a", 0, 0, 0], ["N", "4g", 0, 0.3244, 0], ["N", "4h", 0, 0.1637, 0.5]], "relaxed_in": "r²SCAN", "starting_structure": "a calculated one from the Alexandria database"}, "values": {"sites": {"La1": {"Vzz_1e21_V_per_m2": 15.4, "asymmetry": 0.11, "isotope": "139La", "quadrupole_coupling_size_MHz": 76.8, "highest_NQR_line_MHz": 16.4}, "La2": {"Vzz_1e21_V_per_m2": 16.5, "asymmetry": 0.11, "isotope": "139La", "quadrupole_coupling_size_MHz": 82.2, "highest_NQR_line_MHz": 17.6}, "N1": {"Vzz_1e21_V_per_m2": 0.77, "asymmetry": 0.81, "Vzz_axis": "at 87° to its shortest bond (to La)", "isotope": "14N", "quadrupole_coupling_size_MHz": 0.381, "highest_NQR_line_MHz": 0.363}, "N2": {"Vzz_1e21_V_per_m2": -0.45, "asymmetry": 0.69, "Vzz_axis": "at 46° to its shortest bond (to La)", "isotope": "14N", "quadrupole_coupling_size_MHz": 0.222, "highest_NQR_line_MHz": 0.204}, "N3": {"Vzz_1e21_V_per_m2": -0.42, "asymmetry": 0.25, "Vzz_axis": "at 52° to its shortest bond (to La)", "isotope": "14N", "quadrupole_coupling_size_MHz": 0.208, "highest_NQR_line_MHz": 0.169}}}, "ground_state": {"method": "r²SCAN", "program": "dft", "energy_above_hull_meV_per_atom": 0, "magnetic_order": "ferromagnetic"}, "notes_on_the_results": {"notes": ["By Löwdin's projections, N1's p orbital along the axis of Vzz holds 1.37 electrons, and the two across it 1.37 each on average; N2's p orbital along the axis of Vzz holds 1.37 electrons, and the two across it 1.37 each on average; N3's p orbital along the axis of Vzz holds 1.38 electrons, and the two across it 1.38 each on average. These counts move charge from anions to cations, so they compare only between sites with like neighbours, and to about 0.03 electron. In our tests an imbalance of under 0.2 electron followed the gradient poorly.", "At La1 and La2, a coarser mesh of k-points may change the gradient by up to a quarter, or by 0.04 × 10²¹ V/m² where it is small.", "Where the asymmetry is near 1, Vzz's sign and axis say little."]}, "run_times": {"this_property": ["r²SCAN single point with electric field gradients, 2 runs (11 atoms, spin-polarised): 42 s (448 k-points) and 61 s (864 k-points) on 16 vCPUs (AMD EPYC).", "r²SCAN single point (11 atoms, 448 k-points, spin-polarised): 32 s on 16 vCPUs (AMD EPYC).", "Together these used 36 vCPU-minutes."]}}